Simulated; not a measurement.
{"property": "adsorption energy", "adsorbate": "O2", "adsorbate_name": "oxygen", "adsorbate_formula": "O2", "surface": "bare Ru(0001)", "series": ["Adsorption of light diatomic gases on bare Ru(0001), changing the molecule", "Adsorption of oxidants on bare Ru(0001), changing the oxidant", "Adsorption of O2 on the close-packed faces of bare metals, changing the metal", "Adsorption of O2 on the metals, nitrides and oxides that meet in selective deposition, changing the surface", "Adsorption of O2 on Ru(0001), changing how the surface is ended"], "definition": "The energy of the slab with one adsorbate, less those of the relaxed clean slab and the free adsorbate, so that a negative one means binding. It has no zero-point, thermal or spin–orbit term.", "method": "Plane-wave PAW DFT, with a dipole correction and Gaussian smearing of 0.2 eV, extrapolated to none. r²SCAN+rVV10 relaxed the slabs at a cutoff of 570 eV with a shifted 2×2 mesh, and their energies are single points with a shifted 3×3 mesh. rev-vdW-DF2, vdW-DF2 and RPBE each relaxed the lowest structure and its references again, with no search of its own (so a looser form may be lower in it) and with the slab scaled to its own lattice, at 510 eV (570 for vdW-DF2). The free adsorbate is in a box, at Γ with 0.01 eV of smearing. The DFT code's cutoffs are the middle of a smooth edge, and its single points have its search for lower electronic states. The slab's runs have no spin, and that with the adsorbate was tested for a magnetic state.", "slab": "The slab was cut from the bulk crystal, with 4 atomic layers. The lowest 2 are held at the bulk's places. Its cell has 64 Ru, and one adsorbate on one side, which is 0.99 per nm².", "search": "The learned potential PET-MAD with D3 and another learned potential proposed poses from 208 starts and 24 further moves. DFT took a few steps in 8 trials, and went on to relax 2. The search was for the whole molecule, and didn't look for its reactions, whose products may lie much lower. Starts were put in contact, so a barrier may lie between the gas and a structure here.", "known_errors": "Against 21 measured energies of atoms, CH₃, CO and NO on late transition metals, most at a higher coverage than ours, r²SCAN+rVV10 failed our check. It missed them by 0.55 eV on average (23% of their mean), always binding too strongly, and changes between like cases by 0.14 eV (38%). The other methods' errors in the energies were 20% in rev-vdW-DF2, 8% in vdW-DF2 and 8% in RPBE. For CO and NO alone r²SCAN+rVV10's error was 51%, and it put CO on another site on 4 of 5 metals where it is measured on top. Against the RPA on its own structures, on Cu, Ru, Mo and TiN, r²SCAN+rVV10 bound molecules more strongly by 0.42 eV on average (44%, in 38 cases), and atoms and radicals by 0.45 eV (12%, in 17). rev-vdW-DF2 did so by 21% and 13%. In 70 random cases, two searches that were at least as thorough as this one differed by over 0.05 eV in five (by up to 1.2 eV, or about 50%), and in a sixth only one of them found a minimum with the molecule whole. So a lower structure is missed in a few per cent or more. In 25 cases, 1.3 to 2 times the area moved the energy by 0.02 eV on average (1%), and 0.19 at most. On ten metallic faces two more held layers moved CO's and O's energies by 0.06 eV on average (2%), and by 0.13 at most.", "adsorption_energy_eV": {"r²SCAN+rVV10": -2.27, "rev-vdW-DF2": null, "vdW-DF2": null, "RPBE": null}, "why_null": {"rev-vdW-DF2": "It didn't keep this form in that functional. It is split into 2 × O (bonded to the surface's Ru). Within the adsorbate 1 O–O bond opened.", "vdW-DF2": "It didn't keep this form in that functional. It is split into 2 × O (bonded to the surface's Ru). Within the adsorbate 1 O–O bond opened.", "RPBE": "It didn't keep this form in that functional. It is split into 2 × O (bonded to the surface's Ru). Within the adsorbate 1 O–O bond opened."}, "lower_product_from_another_start": {"about": "So in r²SCAN+rVV10 the whole adsorbate is at best metastable. The barrier to this wasn't calculated and may be high, and other products may lie lower.", "binding": "It is split into 2 × O (bonded to the surface's Ru). Within the adsorbate 1 O–O bond opened.", "energy_from_the_same_zero_eV": {"r²SCAN+rVV10": -6.03, "rev-vdW-DF2": -5.84, "vdW-DF2": -5.58, "RPBE": -4.92}}, "log10_of_the_desorption_rate_per_s": {"about": "Only an estimate, which takes the binding energy for the barrier. Its prefactor of 1e15 per second is assumed, and could be off by two or three powers of ten. Each 0.1 eV of error in the energy is about another, and r²SCAN+rVV10 mostly binds too strongly, so the true rate is probably higher. A reaction may come first.", "150 °C": {"r²SCAN+rVV10": -12}, "300 °C": {"r²SCAN+rVV10": -5}}, "in_r²SCAN+rVV10": {"geometry": {"about": "A bond here is a distance within 0.4 Å of the sum of two covalent radii, or 0.3 Å with H.", "binding": "1 of its O is bonded to 1 Ru of the surface; 1 of its O is bonded to 2 Ru of the surface.", "bonds_to_the_surface": {"adsorbate O to surface Ru": {"ang": [1.95, 2.09, 2.1], "bond_index_ICOBI": [0.57, 0.38, 0.37]}}, "height_of_its_lowest_O_over_the_outermost_Ru_ang": 1.63, "its_most_changed_bonds_free_and_adsorbed_ang": {"O–O": [[1.205, 1.469]]}, "largest_move_in_the_slab_but_for_H_ang": {"Ru": 0.06}, "shortest_distance_to_its_periodic_images_ang": 9.55}, "parts_of_the_energy_eV": {"straining_the_slab": 0.12, "straining_the_adsorbate": 1.55, "joining_the_two_in_those_shapes": -3.94}, "rVV10's_term_within_the_whole_eV": -0.2, "bader_charges_e": {"net_on_the_adsorbate's_atoms": -0.94, "at_its_closest_bonds_before_and_after": {"adsorbate O": [0.0, -0.44], "surface Ru": [-0.06, 0.26]}}, "dipole_of_the_free_adsorbate_debye": 0.0, "work_function_clean_and_covered_eV": [5.15, 5.39], "d_band_centre_of_the_clean_site_from_the_fermi_level_eV": {"Ru": -1.59}, "moments_muB": {"free_adsorbate": 2.0, "clean_slab": 0.0, "slab_with_the_adsorbate": 0.0, "of_which_on_the_adsorbate_by_hirshfeld": 0.0}, "vibrations": {"about": "Harmonic and unscaled. The slab is fixed but for atoms bonded to the adsorbate (unless 6.5 or more times as heavy as their partner), so some modes are partly the slab's. The zero-point change is with all of it fixed. The adsorbed list has only modes with over 12% of their kinetic energy on the adsorbate. Modes against the surface are rough, and those under 100 cm⁻¹ aren't listed.", "free_per_cm": [1627], "adsorbed_per_cm": [620, 480, 418, 287, 261, 196, 163, 139], "change_of_zero_point_energy_on_adsorption_eV": 0.03}, "structure": {"about": "In Å, from the slab's nearest atom, with z along the outward normal.", "cell_ang": [[10.788, 0.0, 0.0], [-5.394, 9.343, 0.0], [0.0, 0.0, 23.0]], "adsorbate": ["O 0.00 -2.16 1.58", "O -0.03 -0.71 1.81"], "nearest_atoms_of_the_slab": ["Ru 0.00 0.00 0.00", "Ru 1.33 -2.39 -0.01", "Ru -1.35 -2.40 0.00", "Ru -0.01 -4.75 -0.07", "Ru -2.73 -0.01 -0.07", "Ru 2.73 -0.01 -0.07", "Ru 0.00 -1.58 -2.13", "Ru -1.36 2.32 -0.06", "Ru 1.35 2.32 -0.06", "Ru 2.70 -4.71 -0.06"]}}, "orbital_levels_from_the_vacuum_eV": {"about": "An empty level within 1.2 eV of the vacuum is left out.", "r²SCAN+rVV10": {"free_adsorbate": {"highest_filled": -7.38, "lowest_empty": -3.94}}}, "runs_below": "They are those on the slab with its adsorbate, and any that ran out of memory. The references' had like inputs, and are left out with their warnings. The first steps were stopped after six on purpose, which the DFT code can call a failure.", "run_times": ["relaxations with a learned potential, and not DFT (66 atoms): 17 s on one shared H100.", "search for poses with the learned potential PET-MAD-S 1.6.0 and D3 (66 atoms): 429 s on 16 vCPUs (AMD EPYC).", "r²SCAN+rVV10 first steps from several poses in the DFT code, 3 runs (66 atoms): 669 to 1,759 s each on 8 vCPUs (AMD EPYC).", "r²SCAN+rVV10 relaxation, 2 runs (66 atoms): 335 to 365 s each on 8 vCPUs (AMD EPYC).", "r²SCAN+rVV10 forces at displaced structures, for vibrations, in the DFT code (66 atoms): 2,280 s on 8 vCPUs (AMD EPYC).", "r²SCAN+rVV10 single point (66 atoms): 953 s on 16 vCPUs (AMD EPYC).", "r²SCAN+rVV10 single point (66 atoms): 357 s on 8 vCPUs (AMD EPYC).", "rev-vdW-DF2 relaxation, 2 runs (66 atoms): 88 to 200 s each on 8 vCPUs (AMD EPYC).", "rev-vdW-DF2 single point, 2 runs (66 atoms): 64 to 87 s each on 8 vCPUs (AMD EPYC).", "vdW-DF2 relaxation, 2 runs (66 atoms): 99 to 439 s each on 8 vCPUs (AMD EPYC).", "vdW-DF2 single point, 2 runs (66 atoms): 99 to 107 s each on 8 vCPUs (AMD EPYC).", "RPBE relaxation, 2 runs (66 atoms): 89 to 296 s each on 8 vCPUs (AMD EPYC).", "RPBE single point, 2 runs (66 atoms): 78 to 79 s each on 8 vCPUs (AMD EPYC)."]}